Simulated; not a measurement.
{"formula": "CrPd3Pt4", "space_group": "I4/mmm", "property": "magnetic ground state among collinear orders", "method": {"name": "r²SCAN", "program": "dft", "known_error": "On metals of V to Ni other than oxides and halides in our tests, it told rightly whether a magnet has a net moment or is an antiferromagnet in 82 of 96, made strong magnets' net moments 14% too large on average, and gave moments to 13 of 22 that have no magnetic order. Its competing phases and elements may have used any of our builds. Put on one zero, their energies agreed within 0.13 meV per atom in nine of ten, but about one magnetic run in fifty ended in another state."}, "notes": ["The moments are spins alone, and a site's is that within a sphere whose radius is about 0.4 of its atom's shortest bond.", "A label such as Pd1 counts that element's sites, in the structure's order.", "The values with spin–orbit coupling rest on a further run, with no atom moved and the spins started along c. All the others leave it out.", "The polarisation is averaged over about 0.1 eV.", "Moments that are too large can reverse the polarisation's sign, as they do in iron.", "r²SCAN puts the magnetic metals Cr, Fe and Co too low in energy beside many of their compounds, so one that has been made can seem unstable, most of all where that element is among its competing phases.", "In our tests r²SCAN made most magnetic metals' net moments too large, a few by over half. A weak moment can be several times too large, and even a large one may not be real."], "caution": "Some of these results are doubtful; see the notes after them.", "structure": {"cell": {"a": 3.896, "c": 15.699}, "sites": [["Cr", "2a", 0, 0, 0], ["Pd", "2b", 0, 0, 0.5], ["Pd", "4e", 0, 0, 0.2515], ["Pt", "8g", 0, 0.5, 0.1213]], "relaxed_in": "r²SCAN", "starting_structure": "a calculated one from the Alexandria database"}, "values": {"magnetic_order": "ferromagnetic", "kind_of_order_is_decided_in_this_method": true, "net_moment_μB_per_formula_unit": 3.84, "magnetisation_T": 0.38, "site_moments_μB": {"Cr": 3.02, "Pd1": 0.28, "Pd2": 0.11, "Pt": 0.05}, "spin_polarisation_at_fermi_level_percent": 24, "with_spin_orbit": {"sizes_of_spin_moments_μB": {"Cr": 3.04, "Pd": {"from": 0.09, "to": 0.2}}, "net_spin_moment_μB_per_formula_unit": 3.61}, "without_it_on_the_same_k_points": {"sizes_of_spin_moments_μB": {"Cr": 3.03, "Pd": {"from": 0.14, "to": 0.28}}, "net_spin_moment_μB_per_formula_unit": 3.91}, "list_of_orders": [{"order": "parallel spins", "energy_meV_per_magnetic_atom": 0}, {"order": "spins opposed in all of the Cr–Cr pairs at 3.90 Å and half at 8.32 Å", "energy_meV_per_magnetic_atom": 17.6}, {"order": "spins opposed in none of the Cr–Cr pairs at 3.90 Å and half at 8.32 Å", "energy_meV_per_magnetic_atom": 21}, {"order": "spins opposed in none of the Cr–Cr pairs at 3.90 Å and all at 8.32 Å", "energy_meV_per_magnetic_atom": 52}]}, "ground_state": {"method": "r²SCAN", "program": "dft", "energy_above_hull_meV_per_atom": 7}, "notes_on_the_results": {"notes": ["By their coarse meshes of k-points, the list's energies can be several meV off.", "This is the lowest state found from five collinear starts. The list's distances and energies, per Cr, are from rougher runs with fewer k-points, on the structure relaxed from parallel spins. With the two compared states relaxed and with the full k-points, the best other state lies 12.5 meV per Cr higher. The list leaves out further states, from +58 up."]}}